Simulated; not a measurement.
{"formula": "YPO4", "space_group": "I4_1/amd", "property": "an insulator's quasiparticle gap, as photoemission measures it", "method": {"name": "G₀W₀, starting from the crystal as relaxed in r²SCAN", "program": "dft", "settings": {"start": "PBE"}, "as_run": ["G₀W₀ from PBE, by the DFT code, on the structure that r²SCAN relaxed in the DFT code, with the screening's full dependence on frequency and without spin–orbit coupling or phonons."], "by_quantity": ["band gap, least direct gap: G₀W₀ from PBE"], "in_general": "One step of many-body perturbation theory corrects a starting functional's band edges for screened exchange and correlation. Excitons, phonons and spin–orbit coupling, which usually lower absorption edges, are left out. Started from r²SCAN it averaged 0.1 eV above 24 simple solids' measured gaps, and started from HSE06 0.3, scattering by 0.2. From r²SCAN, shallow filled d levels left gaps too narrow, by 1.4 eV in CuCl and 0.5 in ZnO, probably partly because our basis is incomplete. The DFT code calculates the quasiparticle levels. Our own scripts extrapolate them in plane waves and k-points, interpolate the corrections onto the crystal's denser bands, and for heavy atoms may estimate spin–orbit coupling from its effect in r²SCAN.", "caveats": ["One step of GW depends on its start. From PBE it usually leaves gaps too narrow, most with shallow filled d levels, or where it more than doubles PBE's gap."]}, "notes": ["G₀W₀ from PBE, by the DFT code, on the structure that r²SCAN relaxed in the DFT code, with the screening's full dependence on frequency and without spin–orbit coupling or phonons."], "structure": {"origin_choice": 2, "cell": {"a": 6.904, "c": 6.026}, "sites": [["Y", "4a", 0, 0.75, 0.125], ["P", "4b", 0, 0.25, 0.375], ["O", "16h", 0, 0.0754, 0.2157]], "relaxed_in": "r²SCAN", "starting_structure": "a measured one from the Crystallography Open Database"}, "values": {"band_gap_by_G₀W₀_from_PBE_in_eV": 8.96, "least_direct_gap_by_G₀W₀_from_PBE_in_eV": 8.96, "excess_of_the_least_direct_gap_over_the_band_gap_by_G₀W₀_from_PBE_in_eV": 0}, "notes_on_the_results": {"notes": ["Band gap by G₀W₀: 8.96 eV, direct, at Γ. Other k-points, in another valley or along a flat band, lie so near an edge in energy that whether the gap is direct is too close to tell. Taken at face value, the valence band is 0.02 eV lower at a point near k = (0.05, 0, 0.24) than at Γ, and the conduction band is about as high at a point near k = (0.36, 0.36, 0) as at Γ. In r²SCAN the conduction-band bottom is at a point near k = (0.36, 0.36, 0), where G₀W₀'s band is too near its own bottom to tell which is lower. Here k is in the reciprocal axes of the conventional cell.", "In PBE, G₀W₀'s two edge states lie 6.19 eV apart. That is 0.23 eV more than PBE's gap, so they aren't both PBE's own band edges. With bare exact exchange in place of PBE's exchange and correlation they would lie 17.2 eV apart, so screening takes back 8.2 eV. The quasiparticles' weights Z are 0.79 at the top and 0.84 at the bottom.", "Convergence: 64 k-points, with the screening and the empty bands cut off at 100 eV, give an unconverged 8.48 eV. Extrapolating the mesh, from 32 and 64 points, changes that by 0.00 eV. Extrapolating the basis, by runs with harder PAW files and cutoffs of up to 260 eV on a coarser mesh, and by a remainder that is fitted to higher cutoffs in small cells, changes it by +0.49 eV. The numerical error is about ±0.08 eV, mostly from the basis.", "Spin–orbit coupling changes r²SCAN's gap by under 0.02 eV."], "on_the_method": {"caveats": ["The numerical error is about ±0.08 eV, mostly from the basis."], "uncertainty_of_the_calculation": {"band gap": "0.08 eV"}}}, "run_times": {"this_calculation": ["G₀W₀@PBE quasiparticle energies with their ground state, 6 runs (12 atoms): from 17 s (4 k-points, 366 bands, 100 eV screening cutoff) to 4.4 min (4 k-points, 1,407 bands, 260 eV screening cutoff) on 4 vCPUs (AMD EPYC), summing to 13 min.", "r²SCAN single point with band energies, 2 runs (12 atoms, 4×4×4 k-mesh): 4 s (bands at 10 k-points) and 4 s (bands at 3 k-points) on 4 vCPUs (AMD EPYC).", "r²SCAN+SOC single point with band energies (12 atoms, 4×4×4 k-mesh, with a search for the band edges over many further k-points): 12 s on 16 vCPUs (Intel Xeon).", "Together these used 55 vCPU-minutes."]}}